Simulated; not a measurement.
{"formula": "Li2GeF6", "space_group": "P4_2/mnm", "property": "lattice thermal conductivity", "of": {"temperature_K": 300}, "method": {"name": "the phonons' Boltzmann equation with three-phonon, four-phonon and isotope scattering, and wave-like tunnelling between branches, on forces from r²SCAN", "program": "The DFT code, phono3py 4.13 and FourPhonon 1.3, with our own scripts for the force constants", "known_error": "In our test of r²SCAN near 300 K on 7 crystals with such strongly damped phonons, it was typically a factor of 1.4 from the measured value, and mostly too low."}, "notes": ["The crystal is taken as perfectly ordered, and any mixing of its elements on one kind of site, as in a solid solution, would usually lower the conductivity, and greatly if their masses differ widely.", "The conductivity is a mean over directions, for the perfect lattice as it is at 0 K, whether or not that survives to this temperature.", "The force constants were fitted to the forces in 66 randomly displaced supercells, with Born charges found by perturbation theory with r²SCAN.", "The strongest bonds set the cubic forces' share, which says little of a loosely held atom.", "The carriers' medians are weighted by the heat that each mode carries, and that of the free path needn't be the product of the other two. These medians follow whichever modes still carry the heat, so more scattering can raise them.", "Branches are counted from the lowest at each wavevector.", "The phonons' mesh has 405 wavevectors, and a listed mode's share of the heat is that of all its equivalent wavevectors together. The modes nearest Γ also stand for the longer waves that the mesh misses, so their shares, and those of the lowest frequencies, depend on the mesh.", "Tunnelling between branches is in the conductivity, and is left out of the shares of the heat and of the medians.", "An element's sites are numbered in the order in which the structure lists them.", "Wavevectors q are in the reciprocal axes of the conventional cell.", "The remaining notes are on the crystal's structure and ground state.", "The gap of a halide in r²SCAN is typically 25 to 35% too narrow, by our tests."], "caution": "Some of these results are doubtful; see the notes after them.", "values": {"conductivity_W_per_m_K": 3.7, "conductivity_by_axis_W_per_m_K": {"a": 4.0, "b": 4.0, "c": 2.9}, "isotopically_pure_conductivity_W_per_m_K": 3.7, "conductivity_in_100_nm_grains_W_per_m_K": 3.1, "conductivity_by_axis_within_one_100_nm_grain_W_per_m_K": {"a": 3.5, "b": 3.5, "c": 2.4}, "frequency_below_which_heat_is_carried_in_100_nm_grains_cm-1": {"50%": 86, "90%": 254}, "percent_of_heat_by_the_lowest_three_branches_in_100_nm_grains": 56, "lattice_thermal_diffusivity_mm2_per_s": 1.1, "isochoric_heat_capacity_MJ_per_m3_K": 3.25, "heat_carriers": {"median_free_path_nm": 9.9, "median_speed_km_per_s": 2.7, "median_lifetime_ps": 3.4, "percent_of_heat_capacity_that_carries_half_the_heat": 1.7}, "frequency_below_which_heat_is_carried_cm-1": {"50%": 77, "90%": 225}, "percent_of_heat_by_frequency_cm-1": {"0 to 50": 27, "50 to 100": 40, "100 to 150": 18, "150 to 200": 3, "200 to 250": 3, "250 to 300": 2, "300 to 350": 2, "over 350": 4}, "percent_of_heat_by_branch": {"1": 30, "2": 17, "3": 16, "4": 5, "5": 5, "6": 5, "7 to 54": 23}, "modes_that_carry_the_most_heat": [{"branch": 3, "at": "q = (1/9, 0, 0)", "equivalent_wavevectors": 4, "frequency_cm-1": 41, "speed_km_per_s": 4.9, "lifetime_ps": 13, "percent_of_heat": 4.2}, {"branch": 1, "at": "q = (1/9, 1/9, 0)", "equivalent_wavevectors": 4, "frequency_cm-1": 30, "speed_km_per_s": 2.7, "lifetime_ps": 40, "percent_of_heat": 3.4}, {"branch": 1, "at": "q = (1/9, 0, 1/5)", "equivalent_wavevectors": 8, "frequency_cm-1": 36, "speed_km_per_s": 3.2, "lifetime_ps": 14, "percent_of_heat": 3.2}, {"branch": 3, "at": "q = (1/9, 0, 1/5)", "equivalent_wavevectors": 8, "frequency_cm-1": 57, "speed_km_per_s": 4.8, "lifetime_ps": 6.2, "percent_of_heat": 3.2}, {"branch": 1, "at": "q = (1/9, 0, 0)", "equivalent_wavevectors": 4, "frequency_cm-1": 24, "speed_km_per_s": 3.0, "lifetime_ps": 25, "percent_of_heat": 3.1}, {"branch": 1, "at": "q = (1/9, 1/9, 1/5)", "equivalent_wavevectors": 8, "frequency_cm-1": 38, "speed_km_per_s": 2.8, "lifetime_ps": 16, "percent_of_heat": 2.6}, {"branch": 1, "at": "q = (2/9, 1/9, 1/5)", "equivalent_wavevectors": 16, "frequency_cm-1": 56, "speed_km_per_s": 2.9, "lifetime_ps": 5.9, "percent_of_heat": 1.7}, {"branch": 3, "at": "q = (0, 0, 1/5)", "equivalent_wavevectors": 2, "frequency_cm-1": 43, "speed_km_per_s": 5.4, "lifetime_ps": 9.4, "percent_of_heat": 1.7}], "heat_capacity_weighted_anharmonic_linewidth_percent_of_frequency": 4.8, "cubic_forces_at_classical_thermal_displacements_percent_of_harmonic": 17, "four_phonon_percent_of_heat_carrying_phonons_scattering": 12, "tunnelling_percent_of_conductivity": 14}, "structure": {"cell": {"a": 4.558, "c": 8.756}, "sites": [["Li", "4e", 0, 0, 0.3384], ["Ge", "2a", 0, 0, 0], ["F", "4f", 0.2805, 0.2805, 0], ["F", "8j", 0.3096, 0.3096, 0.3493]], "relaxed_in": "r²SCAN", "starting_structure": "a calculated one from the Materials Project"}, "ground_state": {"method": "r²SCAN", "program": "dft", "energy_above_hull_meV_per_atom": 0, "magnetic_order": "none"}, "notes_on_the_results": {"notes": ["The conductivity would be 13% higher without four-phonon scattering, and 1% lower in the relaxation-time approximation.", "Our own correction for the longest sound waves, which phono3py's mesh samples poorly, gives 10% of the conductivity.", "The grains' walls are taken to scatter every phonon. The conductivity in grains includes 0.52 W/(m K) of tunnelling, which was calculated again with the walls' scattering added to the modes' widths. The values by axis within one grain include tunnelling.", "Tunnelling isn't calculated again for the mean values without four-phonon scattering and with one isotope of each element, but is held at 0.52 W/(m K).", "By the fitted force constants, the lowest optical mode at Γ is 68 cm⁻¹, moving the atoms mostly perpendicular to c, with 100% of its kinetic energy on F (56% on F2 and 44% on F1); and the lowest mode of the waves that double the cell, at Z, is 56 cm⁻¹, moving the atoms mostly perpendicular to c, with 55% of its kinetic energy on F (36% on F2 and 19% on F1) and 39% on Ge. A mode can be low because its atoms are heavy, so these shares needn't show which atom is held most loosely.", "At 300 K its phonons are strongly damped. Heat then also shifts their frequencies, which is left out, and can change the value by a third or more.", "A separate calculation of its harmonic spectrum, by frozen waves, found no imaginary mode at its own wavevectors."]}, "run_times": {"this_property": ["Drawing of randomly displaced supercells: 3 s on 4 vCPUs (AMD EPYC).", "r²SCAN single point, 20 runs: from 12 s (54 atoms, 6 k-points) to 19 s (54 atoms, 2×2×2 k-mesh) on 4 vCPUs (AMD EPYC), summing to 5.5 min.", "r²SCAN single point, 50 runs: from 7 s (90 atoms, 4 k-points) to 14 s (90 atoms, 2×2×2 k-mesh) on 16 vCPUs (AMD EPYC), summing to 8.1 min.", "r²SCAN DFPT permittivity and Born charges with their ground state (18 atoms, 75 k-points, further k-points of its own for the field's response): 9 s on 16 vCPUs (AMD EPYC).", "phono3py and FourPhonon, phonon Boltzmann transport with three-phonon scattering and randomly sampled four-phonon processes, after a fit of force constants to given forces (18 atoms, 405 three-phonon q-points): 2.3 min on 16 vCPUs (AMD EPYC).", "Together these used 3.2 vCPU-hours."]}}